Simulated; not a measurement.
{"formula": "Ba6Pt2Au", "space_group": "P-31m", "property": "electric field gradients and quadrupole couplings", "method": {"name": "r²SCAN+rVV10", "program": "dft", "known_error": "These runs use's own PAW data, which differ from the ground state's."}, "notes": ["The gradients are for atoms at rest. Vzz is the tensor's principal value of largest size. A coupling is the size of eQVzz/h, for the isotope's tabulated quadrupole moment Q (Stone, IAEA, INDC(NDS)-0833, 2021).", "Spin–orbit coupling is left out, which can move the gradients at and beside Pt and Au. In our tests it moved some heavy elements' by next to nothing, and Bi's in Bi₂Se₃ by over half."], "caution": "Some of these results are doubtful; see the notes after them.", "structure": {"cell": {"a": 7.957, "c": 7.546}, "sites": [["Ba", "6k", 0.3461, 0, 0.2265], ["Pt", "2c", "1/3", "2/3", 0], ["Au", "1a", 0, 0, 0]], "relaxed_in": "r²SCAN+rVV10", "starting_structure": "a calculated one from the Alexandria database"}, "values": {"sites": {"Ba": {"Vzz_1e21_V_per_m2": 1.08, "asymmetry": 0.33, "isotope": "137Ba", "quadrupole_coupling_size_MHz": 6.17, "highest_NQR_line_MHz": 3.14}, "Pt": {"Vzz_1e21_V_per_m2": null}, "Au": {"Vzz_1e21_V_per_m2": -1.44, "asymmetry": 0.0, "Vzz_axis": "along c", "isotope": "197Au", "quadrupole_coupling_size_MHz": 19.1, "highest_NQR_line_MHz": 9.54}}}, "ground_state": {"method": "r²SCAN+rVV10", "program": "dft", "energy_above_hull_meV_per_atom": 5, "magnetic_order": "none"}, "notes_on_the_results": {"notes": ["In 10²¹ V/m², Vzz comes out as −0.15 (asymmetry 0.00) at Pt. That isn't given as a value, since it changes much with the k-points.", "By Löwdin's projections in the DFT code, Au's d orbitals hold 9.70 electrons, and dxy + dx²−y² − (dxz + dyz)/2 − dz² is −0.01, with z along the axis of Vzz. These counts move charge from anions to cations, so they compare only between sites with like neighbours, and to about 0.03 electron. A positive imbalance makes Vzz more positive, but uneven p orbitals, which aren't counted, often outweigh it.", "The gradient at Au is less sure than the known error says. Those of linear gold(I) were 11 to 38% too small, and those of square-planar gold(III) up to 1.9 mm/s off, most of all where the measured one is near zero.", "At Ba, a coarser mesh of k-points may change the gradient by up to a quarter, or by 0.04 × 10²¹ V/m² where it is small."]}, "run_times": {"this_property": ["r²SCAN+rVV10 single point with electric field gradients (9 atoms, 1,200 k-points): 83 s on 4 vCPUs (Intel Xeon).", "r²SCAN+rVV10 single point with electric field gradients on a coarser k-mesh as a check (9 atoms, 576 k-points): 78 s on 4 vCPUs (Intel Xeon).", "r²SCAN+rVV10 single point (9 atoms, 7×7×7 k-mesh): 20 s on 16 vCPUs (AMD EPYC).", "Together these used 16 vCPU-minutes."]}}